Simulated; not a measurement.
{"series": "F on C's site in different crystals, at a charge of +2, as a scatterer of heat", "what_changes": "the host, in order of its own conductivity", "about": "These values are gathered from the members' own records, and the series may have further members that aren't given here. A pair of members is compared in the methods that have both. The methods disagree on it if two put it in opposite orders, each by more than any stated margin, and it's otherwise too close to tell if one is within that margin. Signs are counted likewise. A percentage is null where the mean size is within the margin. Agreement between methods doesn't show that they're right.", "quantities": [{"quantity": "the thermal resistivity that 1e20 defects per cm³ add at 300 K, in m K/kW", "methods_and_checks": ["Each value is from VASP's force constants in that method, our T-matrix for one defect, and phono3py's Boltzmann equation, with our own sum over the three lowest branches. HSE06 and PBEsol take part of their force constants from r²SCAN, so the three aren't independent. Scattering by free carriers is left out, and for dopants that give them the measured added resistivity is typically four times r²SCAN's. For other impurities r²SCAN's is typically off by a factor of 1.6, either way. Both missed our pass mark of 1.5. Defects nearly always lower the conductivity, so the tally of signs says little here."], "members": [{"member": "3C-SiC", "note": "It's rough in every method, for a reason that its own record gives.", "r²SCAN": 4.89, "HSE06": 4.16, "PBEsol": 3.86}, {"member": "diamond", "note": "It's rough in PBEsol, for a reason that its own record gives.", "r²SCAN": 1.27, "HSE06": 1.29, "PBEsol": 1.24}], "agreement": {"all methods": {"on_each_member's_sign": {"agree": 2, "disagree": 0}, "on_each_pair's_order": {"agree": 1, "disagree": 0}}, "HSE06 against r²SCAN": {"on_each_member's_sign": {"agree": 2, "disagree": 0}, "on_each_pair's_order": {"agree": 1, "disagree": 0}, "mean_difference": -0.355, "mean_absolute_difference_as_percent_of_the_mean_size": 12.2, "mean_absolute_difference_in_changes_between_members_as_percent_of_their_mean_size": 20.7}, "PBEsol against r²SCAN": {"on_each_member's_sign": {"agree": 2, "disagree": 0}, "on_each_pair's_order": {"agree": 1, "disagree": 0}, "mean_difference": -0.53, "mean_absolute_difference_as_percent_of_the_mean_size": 17.2, "mean_absolute_difference_in_changes_between_members_as_percent_of_their_mean_size": 27.6}}}, {"quantity": "the fall in the conductivity, as a mean over directions, at 300 K with 1e20 defects per cm³, in per cent", "methods_and_checks": ["Each value is from VASP's force constants in that method, our T-matrix for one defect, and phono3py's Boltzmann equation, with our own sum over the three lowest branches. HSE06 and PBEsol take part of their force constants from r²SCAN, so the three aren't independent. Scattering by free carriers is left out, and for dopants that give them the measured added resistivity is typically four times r²SCAN's. For other impurities r²SCAN's is typically off by a factor of 1.6, either way. Both missed our pass mark of 1.5. Defects nearly always lower the conductivity, so the tally of signs says little here."], "members": [{"member": "3C-SiC", "note": "It's rough in every method, for a reason that its own record gives.", "r²SCAN": 70.0, "HSE06": 68.3, "PBEsol": 64.1}, {"member": "diamond", "note": "It's rough in PBEsol, for a reason that its own record gives.", "r²SCAN": 74.0, "HSE06": 76.4, "PBEsol": 73.3}], "agreement": {"margin": 1.0, "all methods": {"on_each_member's_sign": {"agree": 2, "disagree": 0}, "on_each_pair's_order": {"agree": 1, "disagree": 0}}, "HSE06 against r²SCAN": {"on_each_member's_sign": {"agree": 2, "disagree": 0}, "on_each_pair's_order": {"agree": 1, "disagree": 0}, "mean_difference": 0.35, "mean_absolute_difference_as_percent_of_the_mean_size": 2.8, "mean_absolute_difference_in_changes_between_members_as_percent_of_their_mean_size": 102.5}, "PBEsol against r²SCAN": {"on_each_member's_sign": {"agree": 2, "disagree": 0}, "on_each_pair's_order": {"agree": 1, "disagree": 0}, "mean_difference": -3.3, "mean_absolute_difference_as_percent_of_the_mean_size": 4.6, "mean_absolute_difference_in_changes_between_members_as_percent_of_their_mean_size": 130.0}}}, {"quantity": "the guest's mean stiffness against being moved alone, as a change in per cent from that of the atom that it replaces", "methods_and_checks": ["Each value is from VASP's force constants in that method, our T-matrix for one defect, and phono3py's Boltzmann equation, with our own sum over the three lowest branches. HSE06 and PBEsol take part of their force constants from r²SCAN, so the three aren't independent. Scattering by free carriers is left out, and for dopants that give them the measured added resistivity is typically four times r²SCAN's. For other impurities r²SCAN's is typically off by a factor of 1.6, either way. Both missed our pass mark of 1.5."], "members": [{"member": "3C-SiC", "note": "It's rough in every method, for a reason that its own record gives.", "r²SCAN": -87.0, "HSE06": -88.0, "PBEsol": -91.0}, {"member": "diamond", "note": "It's rough in PBEsol, for a reason that its own record gives.", "r²SCAN": -79.0, "HSE06": -78.0, "PBEsol": -83.0}], "agreement": {"margin": 2.0, "all methods": {"on_each_member's_sign": {"agree": 2, "disagree": 0}, "on_each_pair's_order": {"agree": 1, "disagree": 0}}, "HSE06 against r²SCAN": {"on_each_member's_sign": {"agree": 2, "disagree": 0}, "on_each_pair's_order": {"agree": 1, "disagree": 0}, "mean_difference": 0.0, "mean_absolute_difference_as_percent_of_the_mean_size": 1.2, "mean_absolute_difference_in_changes_between_members_as_percent_of_their_mean_size": 25.0}, "PBEsol against r²SCAN": {"on_each_member's_sign": {"agree": 2, "disagree": 0}, "on_each_pair's_order": {"agree": 1, "disagree": 0}, "mean_difference": -4.0, "mean_absolute_difference_as_percent_of_the_mean_size": 4.8, "mean_absolute_difference_in_changes_between_members_as_percent_of_their_mean_size": 0.0}}}]}